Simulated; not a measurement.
{"formula": "Ba2In5P5", "space_group": "Pnma", "property": "doping limits", "method": {"name": "r²SCAN+rVV10 supercells of the charged native defects, at one k-point, corrected for their size, and set against HSE06's band edges", "program": "VASP 6.6.1, with our DFT code for the band edges and the permittivity, and pydefect 0.10.1 for the correction", "known_error": "Where two crystals' limits differed by 0.75 eV or more, the one with the lower value had reached the higher measured carrier density in 26 of 26 p-type pairs, mostly against three oxides, and 36 of 47 n-type ones, and in wide gaps the limits can be too hopeful by 0.7 eV or more."}, "notes": ["A limit is the Fermi level at which the first of these native defects costs nothing, and says nothing of whether a dopant dissolves or is shallow."], "caution": "The crystal's structure or ground state is in some doubt; see the notes after the results.", "values": {"host_band_gap_eV": 0.86, "p_type_limit_above_valence_band_eV": -0.84, "n_type_limit_below_conduction_band_eV": 0.05, "growth_for_these_limits": "the best for each doping"}, "structure": {"cell": {"a": 17.316, "b": 4.17, "c": 17.519}, "sites": [["Ba", "4c", 0.0196, 0.25, 0.1216], ["Ba", "4c", 0.0415, 0.25, 0.63], ["In", "4c", 0.1576, 0.25, 0.3102], ["In", "4c", 0.1717, 0.25, 0.9412], ["In", "4c", 0.2897, 0.25, 0.6258], ["In", "4c", 0.3134, 0.25, 0.2767], ["In", "4c", 0.3298, 0.25, 0.9725], ["P", "4c", 0.084, 0.25, 0.4412], ["P", "4c", 0.1046, 0.25, 0.8088], ["P", "4c", 0.3025, 0.25, 0.1249], ["P", "4c", 0.3849, 0.25, 0.5116], ["P", "4c", 0.3917, 0.25, 0.7353]], "relaxed_in": "r²SCAN+rVV10", "starting_structure": "a measured one from the Crystallography Open Database"}, "ground_state": {"method": "r²SCAN+rVV10", "program": "our DFT code", "energy_above_hull_meV_per_atom": 0, "magnetic_order": "none"}, "notes_on_the_results": {"notes": ["The limits are from vacancies of Ba, In and P; the vacancy of a whole In₂ group; interstitial Ba, In and P; the antisites Ba on In, Ba on P, In on Ba, In on P, P on Ba and P on In. Of the sites of In and P, only three each were calculated. Net charges are in brackets, with any spin. The elements' usual charges are no guide here, so each is taken with its electrons paired at growing charges of both signs, up to one that is too great for it, and beyond 4 only as far as its ions' full charges lead. One that involves only Ba keeps its usual charge, though. Unpaired electrons are tried where one of those states has a level for them. A listed state needn't be the defect's stable one anywhere in the gap, and at a high charge may include carriers that the host traps beside it. A defect that rebuilds its bonds in a way that wasn't calculated may cost less, which would make a limit too hopeful. No group was calculated as an interstitial. The supercell has 144 atoms, and its images lie 12.5 Å apart. There, at one mean-value k-point, away from Γ, VASP relaxed 213 defect structures with PBEsol, and then, with r²SCAN+rVV10, each defect's best at each charge that it held. A relaxation stops, often at its first step in the second functional, once it is predicted to gain under 4 meV more in the first or 8 meV in the second, and that gain is counted. One that runs out of steps may have up to 50 meV left. The size correction (after Kumagai and Oba) uses a static permittivity of 18 to 22 by axis.", "Aligned by the mean electrostatic potential, HSE06's valence-band top lies 0.15 eV below r²SCAN+rVV10's, and its conduction-band bottom 0.14 eV above r²SCAN+rVV10's, whose gap is 0.57 eV with the supercell's settings. The chemical potentials are bounded by the crystal's competing phases, calculated in our DFT code with r²SCAN+rVV10 at 0 K. Any lower form of its own formula is ignored.", "p-type limit: −0.84 eV, counted from the valence-band top into the gap, and so inside the band. Only with the Fermi level there would P on In (2+) cost nothing. This is in the growth that favours p-type doping most, with chemical potentials, counted from the elements at 0 K, of −2.46 eV for Ba, −0.03 eV for In and −0.67 eV for P, in equilibrium with solid InP from the Materials Project and solid BaIn₄ from the Materials Project.", "In that growth, with the Fermi level at the valence-band top, the formation energies, in the order in which the donors would pin it, are 1.69 eV for P on In (2+), 2.74 eV for interstitial In (3+), 1.38 eV for the P vacancy (+), 2.76 eV for interstitial In (2+, spin 1/2), 4.24 eV for Ba on P (3+), 1.50 eV for interstitial P (+), 3.38 eV for interstitial Ba (2+), 1.71 eV for Ba on In (+), 1.90 eV for interstitial In (+), 2.14 eV for P on In (+, spin 1/2), 4.80 eV for Ba on P (2+, spin 1/2), 3.30 eV for P on Ba (+) and 4.85 eV for Ba on P (+). Where a defect costs more at a greater charge, by these energies it never takes that charge with the Fermi level in the gap. P on In (2+) has 3 P at 2.19 to 2.23 Å and 1 In at 2.72 Å, where In had 3 P at 2.61 Å and 1 In at 2.79 Å.", "n-type limit: 0.05 eV, counted from the conduction-band bottom into the gap. With the Fermi level there, the Ba vacancy (2−) costs nothing. By HSE06's edges that is too near the edge to tell whether n-type doping is hindered. This is in the growth that favours n-type doping most, with chemical potentials, counted from the elements at 0 K, of −2.38 eV for Ba, −0.05 eV for In and −0.69 eV for P, in equilibrium with solid BaIn₂P₂ from the Materials Project and solid BaIn₄ from the Materials Project.", "In that growth, with the Fermi level at the conduction-band bottom, the formation energies, in the order in which the acceptors would pin it, are −0.09 eV for the Ba vacancy (2−), 0.27 eV for In on P (2−), 0.51 eV for the In vacancy (3−), 0.21 eV for In on Ba (−), 1.00 eV for the P vacancy (3−), 1.42 eV for the In₂ vacancy (4−), 0.76 eV for the In vacancy (2−, spin 1/2), 1.10 eV for the P vacancy (2−, spin 1/2), 1.68 eV for P on Ba (3−), 0.90 eV for Ba on In (−), 1.92 eV for P on In (2−), 0.99 eV for In on P (−, spin 1/2), 3.10 eV for interstitial P (3−), 1.22 eV for the In vacancy (−), 1.42 eV for the P vacancy (−), 1.48 eV for P on Ba (−), 5.05 eV for Ba on P (3−), 1.97 eV for interstitial P (−), 4.55 eV for Ba on P (2−, spin 1/2), 2.30 eV for P on In (−, spin 1/2), 3.97 eV for interstitial In (−) and 4.74 eV for Ba on P (−). Where a defect costs more at a greater charge, by these energies it never takes that charge with the Fermi level in the gap. Around the Ba vacancy (2−), its 7 nearest P (at first 3.26 to 3.51 Å away) move about 0.05 Å outwards.", "The In vacancy (+), the P vacancy (3+), the P vacancy (2+), the In₂ vacancy (2+), the In₂ vacancy (+), interstitial P (3+), interstitial P (2+), Ba on In (3+), Ba on In (2+), Ba on P (5+), Ba on P (4+), In on Ba (+), In on P (2+), In on P (+), P on Ba (3+), P on Ba (2+), P on In (4+), P on In (3+) and the In₂ vacancy (2−) are left out, since each doesn't hold that charge here, and takes electrons from the valence band or from distant atoms. The In₂ vacancy (6−), the In₂ vacancy (5−), interstitial In (3−), interstitial In (2−), interstitial P (2−), Ba on In (3−), Ba on In (2−), In on Ba (3−), In on Ba (2−), In on P (4−), In on P (3−), P on Ba (5−), P on Ba (4−), P on In (4−) and P on In (3−) are left out, since each doesn't hold that charge here, and gives electrons to the conduction band or to distant atoms. Whether a defect holds a charge was tested only in PBEsol or r²SCAN, so a state that is left out might be held with the Fermi level between r²SCAN's band edge and HSE06's. Both limits lie beyond r²SCAN's own band edges, so such a state could pin the Fermi level sooner. A hole or an electron in a wide orbital that is made of a band's own states is taken to move with that band's edge from r²SCAN to HSE06. The formation energies above include that change, which is 0.14 eV for Ba on P (2+, spin 1/2), 0.30 eV for P on Ba (+), 0.28 eV for interstitial In (−), 0.28 eV for interstitial P (3−), 0.28 eV for Ba on P (3−) and 0.15 eV for In on P (−, spin 1/2). Far inside a band, a charge state that wasn't calculated can form first. So may one that the defect doesn't hold at the band's edge. Such a limit can therefore be too hopeful, by up to about 1 eV.", "The remaining notes are on the crystal's structure and ground state.", "At its size, the gap in r²SCAN+rVV10 is typically 20 to 40% too narrow, by our tests, and can be under half the real one."]}, "run_times": {"this_property": ["Our DFT code, r²SCAN single point (48 atoms, 8 k-points): 37 s on 4 vCPUs (AMD EPYC).", "Our DFT code, r²SCAN single point (48 atoms, 40 k-points): 25 s on 16 vCPUs (AMD EPYC).", "Our DFT code, r²SCAN single point with band energies, 2 runs (48 atoms, 24 k-points): 30 s (bands at 5 k-points) and 77 s (bands at 68 k-points) on 16 vCPUs (AMD EPYC).", "Our DFT code, HSE06 single point with band energies (48 atoms, 5 k-points, bands at 1 k-point): 4.8 min on 32 vCPUs (AMD EPYC).", "Our DFT code, r²SCAN single point with band energies (48 atoms, 24 k-points, bands at 4 k-points): 43 s on 4 vCPUs (Intel Xeon 6975P-C).", "Our DFT code, r²SCAN DFPT Γ-point phonons, permittivity and Born charges with their ground state (48 atoms, 40 k-points, further k-points of its own for the field's response): 27 min on 16 vCPUs (AMD EPYC).", "pydefect, finite-size charge corrections, 249 runs: 2 to 4 s each on 4 vCPUs, summing to 12 min.", "Its runs, timed or not, include those on the perfect crystal, and any on an element, but not those behind its hull of competing phases."]}}